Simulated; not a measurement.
{"formula": "Mg5CuIn4", "space_group": "P4/mmm", "property": "relaxed structure and formation energy", "method": {"name": "r²SCAN", "program": "dft", "known_error": "On alloys and other crystals with few anions or none in our tests, it missed measured formation enthalpies by 0.05 eV per atom and volumes by 1.5% on average. Its competing phases and elements may have used any of our builds. Put on one zero, their energies agreed within 0.13 meV per atom in nine of ten, but about one magnetic run in fifty ended in another state."}, "notes": ["The hull is built from a list of measured and predicted phases of these elements, in the same method. Most of those were relaxed by a learned potential and then loosely by DFT, which in a few left the potential's cell as it was.", "In our tests the cohesive energies of 22 transition metals missed by 0.4 eV per atom on average, and a compound carries its elements' errors in proportion.", "The states at the Fermi level are averaged over about 0.1 eV.", "A label such as Mg1 counts that element's sites, in the structure's order.", "The formation energy is relative to hcp Mg, fcc Cu and tetragonal In.", "Our list of phases has no other structure of this formula, so none was compared."], "values": {"formation_energy_eV_per_atom": -0.112, "energy_above_hull_meV_per_atom": 22, "cohesive_energy_eV_per_atom": 2.32, "band_gap_eV": 0.0, "states_at_fermi_level_per_eV_per_atom": 0.37, "unenhanced_sommerfeld_coefficient_mJ_per_K2_per_mol_of_atoms": 0.87, "density_g_per_cm3": 5.05, "volume_Å3_per_atom": 21.18, "magnetic_order": "none", "dimensions_of_bonding": 3, "is_polar": false, "nearest_neighbours_Å": {"Mg–Cu": 2.72, "Mg–In": 3.13}, "neighbours": {"Mg1": "8 In at 3.16 Å and 4 Mg at 3.22 Å [cuboctahedron]", "Mg2": "8 In (4 at 3.13 and 4 at 3.17 Å) and 4 Mg at 3.22 Å [cuboctahedron]", "Mg3": "4 Cu at 2.72 Å, 5 Mg (1 at 3.00 and 4 at 3.22 Å) and 4 In at 3.15 Å", "Cu": "8 Mg at 2.72 Å [cube]", "In1": "8 Mg (4 at 3.16 and 4 at 3.17 Å) and 4 In at 3.22 Å [cuboctahedron]", "In2": "8 Mg (4 at 3.13 and 4 at 3.15 Å) and 4 In at 3.22 Å"}, "shortest_distances_of_other_pairs_Å": {"Cu–Cu": 3.22, "Cu–In": 3.68}, "lowest_mixture_of_other_formulas": [{"formula": "MgIn", "space_group": "P4/mmm", "share_of_atoms": 0.6, "formation_energy_eV_per_atom": -0.136, "structure_is_from": "the Materials Project"}, {"formula": "Mg2In", "space_group": "P-62m", "share_of_atoms": 0.2, "formation_energy_eV_per_atom": -0.13, "structure_is_from": "the Materials Project"}, {"formula": "Mg2Cu3In", "space_group": "P6_3/mmc", "share_of_atoms": 0.2, "formation_energy_eV_per_atom": -0.133, "structure_is_by_analogy": true}], "energy_above_that_mixture_meV_per_atom": 22}, "structure": {"cell": {"a": 3.216, "c": 20.479}, "sites": [["Mg", "1a", 0, 0, 0], ["Mg", "2g", 0, 0, 0.2149], ["Mg", "2g", 0, 0, 0.4269], ["Cu", "1d", 0.5, 0.5, 0.5], ["In", "2h", 0.5, 0.5, 0.1071], ["In", "2h", 0.5, 0.5, 0.3201]], "relaxed_in": "r²SCAN", "before_relaxation": {"source": "a calculated one from the Alexandria database", "space_group": "P4/mmm", "cell": {"a": 3.373, "c": 19.322}, "sites": [["Mg", "1a", 0, 0, 0], ["Mg", "2g", 0, 0, 0.2161], ["Mg", "2g", 0, 0, 0.425], ["Cu", "1d", 0.5, 0.5, 0.5], ["In", "2h", 0.5, 0.5, 0.109], ["In", "2h", 0.5, 0.5, 0.3194]]}}, "notes_on_the_results": {"notes": ["DFT reaches this structure both by itself and after a learned potential has taken the relaxation's first steps. No distortion of lower symmetry was looked for, except any that an order of spins or orbitals brings, so the crystal may be unstable against one.", "The relaxed crystal is itself among the listed phases, one from Alexandria.", "No lower state came from starting with parallel or opposed spins."]}, "run_times": {"relaxation_and_ground_state": ["The learned potential PET-MAD, first guess at the structure, which DFT may not use (10 atoms): 15 s on 4 vCPUs (AMD EPYC).", "r²SCAN single point, 10 runs (10 atoms): from 7 s (144 k-points, light settings) to 17 s (484 k-points) on 4 vCPUs (AMD EPYC), summing to 2.1 min.", "r²SCAN single point, 4 runs (20 atoms, spin-polarised, light settings): from 10 s (81 k-points) to 16 s (98 k-points) on 16 vCPUs (AMD EPYC), summing to 51 s.", "r²SCAN relaxation, 3 runs (10 atoms, 196 k-points): from 7 s (2 steps) to 19 s (11 steps) on 16 vCPUs (AMD EPYC), summing to 35 s.", "r²SCAN relaxation (10 atoms, 64 k-points, 4 steps): 10 s on 4 vCPUs (AMD EPYC).", "r²SCAN single point with band energies (10 atoms, 200 k-points, bands at 126 k-points): 8 s on 16 vCPUs (AMD EPYC).", "Together these used 35 vCPU-minutes."]}}